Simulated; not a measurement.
{"formula": "SrGa2As2", "space_group": "P2/m", "property": "vacancy", "of": {"defect": "As vacancy", "site": ["As", "2n", 0.244, 0.5, 0.0236], "charge": 0}, "method": {"name": "r²SCAN supercell, relaxed in a fixed cell", "program": "dft", "known_error": "In 25 pure metals the vacancy's energy was 0.3 eV from the measured one on average and up to 1.1 eV off, and five vacancies other than O's in compounds with a gap were 0.2 to 1.1 eV too low; no alloy or metallic compound was checked, and of magnetic compounds only two oxides, whose O vacancies were 0.3 and 0.9 eV too high."}, "notes": ["It is in a supercell of 60 atoms that repeats every 10.4 Å.", "In the compound the chemical potential of As is at most its element's, and wherever it is lower, the vacancy costs less by as much.", "Only the neutral defect was calculated, though in a crystal with a gap a charged one may cost less.", "An element's sites are numbered in the order in which the structure lists them."], "values": {"formation_energy_with_its_atom_put_in_its_element_eV": 3.3, "the_same_with_no_atom_moved_eV": 3.62, "element_as": "black As (space group Cmce, not its usual form)", "change_of_net_moment_muB": null}, "structure": {"cell": {"a": 9.621, "b": 4.056, "c": 12.559, "beta": 95.84}, "sites": [["Sr", "1a", 0, 0, 0], ["Sr", "1g", 0.5, 0, 0.5], ["Sr", "2n", 0.2011, 0.5, 0.2758], ["Ga", "2m", 0.1077, 0, 0.5633], ["Ga", "2m", 0.4, 0, 0.0533], ["Ga", "2n", 0.196, 0.5, 0.8238], ["Ga", "2n", 0.3932, 0.5, 0.7198], ["As", "2m", 0.0522, 0, 0.7576], ["As", "2m", 0.4504, 0, 0.2536], ["As", "2n", 0.244, 0.5, 0.0236], ["As", "2n", 0.2594, 0.5, 0.5343]], "relaxed_in": "r²SCAN", "starting_structure": "a calculated one from the Materials Project"}, "ground_state": {"method": "r²SCAN", "program": "dft", "energy_above_hull_meV_per_atom": 0, "magnetic_order": "none"}, "notes_on_the_results": {"notes": ["Of the sites that DFT relaxed, the cheapest is As3.", "Relaxing moves the nearest atoms: 3 Ga by 0.16 to 0.59 Å inwards. The distances that shorten by 0.4 Å or more, to under 3.6 Å, are 2 Ga–Ga from 3.89 to 3.15 Å.", "It has no moment in this cell, where both spins share an odd number of electrons equally, though a lone vacancy would have at least one unpaired. The crystal's gap in r²SCAN is 0.59 eV, and the vacancy leaves 1.0 empty states in it, about 0.3 eV above the valence band (from 0.0 to 0.4 eV in this cell). Its filled levels lie in the valence band or near it, so any electrons that it frees lie that low, which doesn't rule out a deep donor.", "A learned potential (PET-OMat) gave DFT its first guesses, and found no other low minimum by pushing the atoms around this vacancy. From the undistorted crystal, DFT reached the same energy. Also relaxed: As2, 0.05 eV higher (its largest move is Ga's 0.36 Å and its highest filled level lies about 0.2 eV above the valence band); As4, 0.09 eV higher (its largest move is Ga's 0.32 Å, its shortest new contact is Ga–Ga at 3.35 Å and its highest filled level lies about 0.2 eV above the valence band); As1, 0.16 eV higher (its largest move is Ga's 0.34 Å and its highest filled level lies about 0.2 eV above the valence band).", "The remaining notes are on the crystal's structure and ground state.", "At its size, the gap in r²SCAN is typically 20 to 40% too narrow, by our tests, and can be under half the real one."]}, "run_times": {"this_property": ["The learned potential PET-OMat, relaxations of a supercell with a vacancy (59 atoms, 4 defect positions): 72 s on 16 vCPUs (AMD EPYC).", "r²SCAN relaxation in a fixed cell, 9 runs (8 k-points): from 61 s (59 atoms, 6 steps) to 2.8 min (59 atoms, 10 steps) on 16 vCPUs (Intel Xeon), summing to 16 min.", "r²SCAN single point, 24 runs (59 atoms): from 43 s (8 k-points, spin-polarised) to 3.8 min (36 k-points) on 16 vCPUs, summing to 38 min.", "r²SCAN single point, 2 runs (20 atoms): 18 s (24 k-points) and 51 s (108 k-points) on 4 vCPUs (Intel Xeon 6975P-C).", "Together these used 15 vCPU-hours.", "Its runs, timed or not, include those on the perfect crystal, but not any shared ones behind its element's energy."]}}